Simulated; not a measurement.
{"formula": "Ba12Au6Sn", "space_group": "Im-3", "property": "Mössbauer parameters", "of": {"nucleus": "119Sn"}, "method": {"name": "r²SCAN", "program": "dft", "known_error": "These runs use the DFT code's usual PAW data, as the ground state did."}, "notes": ["The parameters are for atoms at rest. Velocities are for the γ ray of 23.87 keV. The splitting has the sign of eQVzz, for the excited level's tabulated quadrupole moment Q of −132 mb (Stone, IAEA, INDC(NDS)-0833, 2021).", "The hyperfine field rests on the calculated magnetic order, leaves out its orbital and dipolar parts, and isn't given as a value. At Sb in Pd₂MnSb it was 15% too large (Phys. Rev. C 13, OSTI 7362589).", "The isomer shift is against CaSnO₃ or SnO₂, from the density at the nucleus by a straight line that is fitted to the measured shifts of 27 sites. How well it ranks similar crystals hasn't been tested.", "Spin–orbit coupling is left out, which can move the gradients at and beside Au and Sn. In our tests it moved some heavy elements' by next to nothing, and Bi's in Bi₂Se₃ by over half.", "The gradients are those of the magnetic state, whose order, uneven filling of the orbitals or slight distortion can give a site a gradient or an asymmetry that the structure's symmetry forbids.", "The remaining notes are on the crystal's structure and ground state.", "r²SCAN can give a metal moments that are too large, or that the real one lacks, and can choose the wrong order."], "caution": "The crystal's structure or ground state is in some doubt; see the notes after the results.", "structure": {"cell": {"a": 11.566}, "sites": [["Ba", "24g", 0, 0.1769, 0.3027], ["Au", "12e", 0.1274, 0, 0.5], ["Sn", "2a", 0, 0, 0]], "relaxed_in": "r²SCAN", "starting_structure": "a calculated one from the Alexandria database"}, "values": {"sites": {"Sn": {"isomer_shift_mm_per_s": 1.94, "quadrupole_splitting_mm_per_s": 0.04, "Vzz_1e21_V_per_m2": -0.45, "asymmetry": 0.34, "contact_hyperfine_field_T": null}}}, "ground_state": {"method": "r²SCAN", "program": "dft", "energy_above_hull_meV_per_atom": 37, "magnetic_order": "ferromagnetic"}, "notes_on_the_results": {"notes": ["At Sn the calculation gives a contact hyperfine field of zero.", "The structure's symmetry would allow no gradient at Sn, but the calculated crystal lies slightly off that symmetry, by too little to be shown.", "The remaining notes are on the crystal's structure and ground state.", "In its magnetic order, a distortion shifts atoms by up to 0.02 Å, which is averaged out in the structure that is given."]}, "run_times": {"this_property": ["r²SCAN single point with electric field gradients (19 atoms, 256 k-points, spin-polarised): 19 min on 16 vCPUs (Intel Xeon).", "r²SCAN single point with electric field gradients on a coarser k-mesh as a check (19 atoms, 108 k-points, spin-polarised): 9.7 min on 16 vCPUs (Intel Xeon).", "Together these used 7.6 vCPU-hours."]}}